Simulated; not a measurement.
{"step": "AlI2* + CuCl* → AlClI2* + Cu*", "face": "η₂-CuAl(001)", "about": "Part of a network of reactions for the thermal atomic layer deposition of CuAl on itself. The slab was cut from the crystal at rev-vdW-DF2's lattice (a = 12.064, b = 4.085, c = 6.914 Å), and is 11.3 Å thick, with its lowest 70% of atoms held and Al and Cu outermost. That cell is monoclinic, with β = 124.9°. In rev-vdW-DF2 it had the lowest surface energy of 43 endings of 6 low-index faces that aren't polar, each in its smallest cell, at chemical potentials midway between those of the film's equilibria with its two neighbouring solids. In rev-vdW-DF2's tests of this slab with Cl, CO and an adatom, a finer k-mesh than the energies' moved an energy of adsorption by up to 0.02 eV (1.6%), a wider cell (where the site was the same) by 0.01 eV (1.1%), and more held layers by 0.05 eV (3.6%), where the percentages are of those energies' mean size. The film is taken to be this form of the crystal, though it may grow in another, or be amorphous.", "method": "Plane-wave PAW DFT in our DFT code. rev-vdW-DF2 made the structures and vibrations, from starts that learned potentials proposed, and r²SCAN+rVV10, optB88-vdW and RPBE are single points on those structures. optB88-vdW is close kin to rev-vdW-DF2, so their agreement shows little, and RPBE has no dispersion, so it binds large fragments too weakly. A star marks what is adsorbed. Each fragment is alone in its cell on a clean face, where a film that grows is crowded and rough. Energies are electronic, with no zero-point energy unless they say so. The slab is Al60Cu55, with its lowest 80 atoms held, in a cell of 1.23 nm² by 27.5 Å, with a dipole correction. Its k-mesh is 2×2 shifted for structures and 3×3 shifted for energies, which are extrapolated from a Gaussian smearing of 0.2 eV. Each energy had a search for lower electronic states. rev-vdW-DF2's also tested for a magnet, and the other methods have spin only where it found one. Wavenumbers are with the slab held still, so by the reduced mass the stretch of a bond to one of its atoms is too low, by up to about half where that atom is much the lighter. Reactants and products are each at their lowest found, and apart, from runs that aren't among those timed here. For a metal complex that any cycle doses, a whole silane, H2, O2, O3 and N2O, that is only among the forms in which it lands from the gas. Atoms count as bonded within 1.22 times the sum of their covalent radii plus 0.1 Å, and hollows of different stacking aren't told apart.", "search": "The learned potential PET-MAD began 18 scans and 40 guesses with the bonds half made, and refined the lowest, which it also tried at 24 other places. Another learned potential climbed from 32 copies of the lowest tops. DFT tried 3 of the lowest paths, and a lower one may exist. Moves between sites and conformers are taken to be faster than the step. One calculator jumped between all these structures, which is the likely cause of any warning on its trajectory's energy.", "known_errors": ["Against 15 barriers of small molecules on Ru, Rh, Ir and NiAl, derived from measurements (three are those of functionals that match molecular beams, one of them RPBE), the mean absolute error was 0.41 eV (46% of the mean size) in rev-vdW-DF2, 0.50 (55%) in r²SCAN+rVV10, 0.35 (39%) in optB88-vdW and 0.16 (18%) in RPBE. On average rev-vdW-DF2 put the 7 from the gas 0.56 eV (77%) too low, the 5 splittings on the surface 0.29 eV (31%) too low and the 3 recombinations 0.28 eV (22%) too high. In rev-vdW-DF2, 29 differences between them of over 0.2 eV (0.87 on average) were 58% off, and 86% had the right sign. So rev-vdW-DF2 missed our pass mark (0.2 eV and 25%, with differences under 50% off and 85% right in sign). RPBE met it. Trends between faces are barely tested. No measured case had a halogen, a precursor or a large ligand, or was on Mo or a silicide.", "In all 26 whole reactions that were checked against tabulated enthalpies (of metal halides, carbonyls and RuO₄), all four methods put the way from the gaseous precursor to the film too far uphill, by a mean 1.6 to 1.9 eV a molecule (47% to 57% of the mean size). Their spread doesn't show this error, and how it's shared among the steps is unknown.", "A random 162 steps were searched again on PET-MAD alone, about three times as hard and from another seed. In rev-vdW-DF2 its top was over 0.1 eV lower (about 14% of a typical barrier) in 24, and that much higher in 11. Only 10 of the lower ones were converged saddles that lead to the products, and those were at most 0.5 eV lower.", "As a test of the program alone, VASP made r²SCAN+rVV10 single points on the same structures for 1099 steps of smaller fragments without spin. Its barriers differed from our DFT code's by a mean 0.004 eV (0.6% of their mean size), and by at most 0.03."], "outcome": "The top is a saddle that was converged on DFT's forces, with a negative curvature along its mode. DFT relaxations from its two sides gave the structures before and after it. Those could stop at 0.05 eV/Å, so either may be a shelf and no true minimum.", "top_above_the_reactants_eV": {"rev-vdW-DF2": 0.37, "r²SCAN+rVV10": 0.3, "optB88-vdW": 0.38, "RPBE": 0.34, "range": "0.08 eV, 23% of their mean size (0.08 eV without RPBE)"}, "reaction_energy_eV": {"rev-vdW-DF2": 0.15, "r²SCAN+rVV10": 0.3, "optB88-vdW": 0.08, "RPBE": 0.09, "range": "0.22 eV, 142% of their mean size (0.22 eV without RPBE)", "signs": "agree"}, "rates": {"about": "By transition-state theory, at kT/h over the highest in free energy of the top and the two sides, with no tunnelling, diffusion or count of equivalent paths. Where two fragments meet, a constant is per site, and is to be multiplied by both coverages. The adsorbate's atoms vibrate harmonically on a rigid slab, with imaginary modes and those under 50 cm⁻¹ raised to that, which understates the entropy of what is loosely bound.", "°C": [200, 300, 400], "forward": {"rev-vdW-DF2_zero_point_change_to_the_top_eV": -0.01, "rev-vdW-DF2_prefactor_over_the_top_at_300_°C_per_s": "3.0e+12", "log10_rate_constant_per_s": {"rev-vdW-DF2": [8.6, 9.3, 9.8], "r²SCAN+rVV10": [9.3, 9.9, 10.3], "optB88-vdW": [8.5, 9.2, 9.7], "RPBE": [8.9, 9.6, 10.0], "range": [0.8, 0.7, 0.6], "range_without_RPBE": [0.8, 0.7, 0.6]}}, "backward": {"rev-vdW-DF2_zero_point_change_to_the_top_eV": -0.01, "rev-vdW-DF2_prefactor_over_the_top_at_300_°C_per_s": "2.9e+12", "log10_rate_constant_per_s": {"rev-vdW-DF2": [10.3, 10.7, 10.9], "r²SCAN+rVV10": [12.5, 12.5, 12.5], "optB88-vdW": [9.3, 9.9, 10.3], "RPBE": [9.9, 10.3, 10.7], "range": [3.2, 2.6, 2.2], "range_without_RPBE": [3.2, 2.6, 2.2]}}}, "in_rev-vdW-DF2": {"apart": {"AlI2*": "Al to 3 Al and 2 Cu; I to 1 Al (×2)", "CuCl*": "Cu to 3 Al and 2 Cu; Cl to 1 Al", "AlClI2*": "Al to 1 Cu; I to 1 Al (×2)", "Cu*": "Cu to 3 Al and 2 Cu"}, "along_the_path": {"before": {"eV_against_the_top_on_the_structures_mesh": -0.23, "parting_Cu4–Cl5_Å": 2.48, "forming_Al1–Cl5_Å": 3.93, "bonded": "Al to 1 Al and 1 Cu; I to 1 Al; Cu to 3 Al and 2 Cu; Cl to 1 Al"}, "top": {"eV_against_the_top_on_the_structures_mesh": 0.0, "parting_Cu4–Cl5_Å": 2.52, "forming_Al1–Cl5_Å": 2.92, "bonded": "Al to 1 Cu; Cu to 3 Al and 2 Cu; Cl to 1 Al"}, "after": {"eV_against_the_top_on_the_structures_mesh": -0.11, "parting_Cu4–Cl5_Å": 3.13, "forming_Al1–Cl5_Å": 2.33, "bonded": "Al to 2 Al and 1 Cu; I to 1 Al; Cu to 3 Al and 2 Cu; Cl to 1 Al"}}, "at_the_top": {"bonds_to_the_slab_Å": {"Al1–Cu(s)": [2.32], "Cu4–Cu(s)": [2.47, 2.66], "Cu4–Al(s)": [2.49, 2.51, 2.64], "Cl5–Al(s)": [2.32]}, "own_bonds_Å": {"Al1–I2": 2.73, "Al1–I3": 2.51, "Al1–Cu4": 2.62, "I2–Cu4": 2.66, "Cu4–Cl5": 2.52}, "bader_charge_e": -0.76, "bader_charges_e": {"Al1": 1.64, "I2": -0.54, "I3": -0.7, "Cu4": -0.39, "Cl5": -0.77}, "work_function_eV": {"clean": 4.09, "with_it": 4.61}, "d_band_centre_of_the_bonded_atoms_when_clean_eV": -3.68, "largest_move_of_a_slab_atom_Å": 0.35, "wavenumbers_cm-1": "72i 13 19 32 45 64 88 94 112 128 137 170 237 255 393", "structure_Å": "Al1 0.00 0.00 2.27; I2 0.57 -2.50 3.19; I3 0.15 1.81 4.00; Cu4 -1.12 -2.10 1.17; Cl5 -2.83 -0.71 2.39; Cu(s) -0.07 0.01 -0.06; Cu(s) -1.22 -1.89 -1.28; Al(s) -2.62 -0.19 0.13; Al(s) 1.02 -2.26 -0.12; Al(s) -2.40 -3.97 0.14"}}, "run_times": ["a search for a fragment's poses with the learned potential PET-MAD (118 atoms): 481 s on 16 vCPUs (AMD EPYC).", "a search for a step's saddles with the learned potential PET-MAD (120 atoms): 3,288 s on 16 vCPUs (AMD EPYC).", "rev-vdW-DF2 search for a saddle and its ends in our DFT code, with the learned potential PET-MAD choosing the steps, 2 runs (120 atoms): 647 to 976 s each on 16 vCPUs (AMD EPYC).", "rev-vdW-DF2 relaxation of a slab in our DFT code (115 atoms): 109 s on 16 vCPUs (Intel Xeon).", "rev-vdW-DF2 single point on a slab in our DFT code, with a search for lower electronic states, 3 runs (115 to 120 atoms): 61 to 818 s each on 16 vCPUs (Intel Xeon).", "r²SCAN+rVV10 single point on a slab in our DFT code, with a search for lower electronic states, 2 runs (115 to 120 atoms): 171 to 242 s each on 16 vCPUs (AMD EPYC).", "optB88-vdW single point on a slab in our DFT code, with a search for lower electronic states, 2 runs (115 to 120 atoms): 117 to 266 s each on 16 vCPUs (Intel Xeon).", "RPBE single point on a slab in our DFT code, with a search for lower electronic states, 2 runs (115 to 120 atoms): 43 to 161 s each on 16 vCPUs (AMD EPYC, Intel Xeon).", "searches for saddles and their ends with a learned potential, and not DFT (120 atoms): 13 s on one shared H100.", "rev-vdW-DF2 force constants of an adsorbate by finite differences in our DFT code (120 atoms): 795 s on 16 vCPUs (AMD EPYC)."]}